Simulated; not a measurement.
{"formula": "Y3BiO7", "space_group": "P-1", "property": "point defect", "of": {"defect": "Bi on Y's site", "site": ["Y", "2i", 0.462, 0.9944, 0.2516]}, "method": {"name": "r²SCAN supercell at one k-point, searched from several starting structures in PBEsol, relaxed in VASP, given its energies by single points in our DFT code, corrected for its size, and set against HSE06's band edges", "program": "VASP 6.6.1 for the supercells' structures, with our DFT code for their energies, our DFT code for the band edges and the permittivity, and pydefect 0.10.1 for the correction", "known_error": "This sort of defect wasn't checked systematically, but donors' levels deeper than 0.1 eV were 0.4 eV from measured ones on average, and anion vacancies' 0.6 eV; formation energies were 0.5 eV off for Schottky and Frenkel pairs, nearly all in halides, and a like calculation of neutral oxygen vacancies was 0.8 eV off. All those tests but the oxygen vacancies' had VASP's energies for the supercells, and not our DFT code's. The cells weren't relaxed again in our DFT code, which would usually change the energies only slightly. A capture's relaxation and emission peak are more sensitive to that."}, "notes": ["The remaining notes are on the crystal's structure and ground state.", "The gap in r²SCAN is typically 20 to 30% too narrow, by our tests."], "caution": "Some of these results are doubtful; see the notes after them.", "structure": {"cell": {"a": 6.497, "b": 6.488, "c": 7.643, "alpha": 73.1, "beta": 89.69, "gamma": 81.3}, "sites": [["Y", "2i", 0.2651, 0.4768, 0.3869], ["Y", "2i", 0.271, 0.4629, 0.8827], ["Y", "2i", 0.462, 0.9944, 0.2516], ["Bi", "1a", 0, 0, 0], ["Bi", "1b", 0, 0, 0.5], ["O", "2i", 0.0672, 0.6517, 0.6206], ["O", "2i", 0.0741, 0.6708, 0.0366], ["O", "2i", 0.1209, 0.9013, 0.2754], ["O", "2i", 0.2964, 0.0712, 0.5145], ["O", "2i", 0.2996, 0.0759, 0.9517], ["O", "2i", 0.4436, 0.3515, 0.1671], ["O", "2i", 0.4545, 0.3624, 0.6555]], "relaxed_in": "r²SCAN", "starting_structure": "a guess, made by putting other elements into another crystal's structure, and relaxing or resizing it with learned potentials"}, "values": {"host_band_gap_eV": 3.05, "stable_charges": [2, 1, 0], "further_charges_may_be_stable": true, "transition_levels": [{"charges": "+2/+1", "above_valence_band_eV": 1.75, "below_conduction_band_eV": 1.3}, {"charges": "+1/0", "above_valence_band_eV": 1.78, "below_conduction_band_eV": 1.27}], "formation_energy_with_fermi_level_at_valence_band_top_eV": {"+2": -2.8, "+1": -1.05, "0": 0.73}, "formation_energy_with_fermi_level_in_mid_gap_eV": 0.25, "growth_for_these_energies": {"chemical_potentials_from_elements_at_0_K_eV": {"Bi": -2.38, "Y": -8.75}, "in_equilibrium_with": ["solid Y₂O₃ from the Materials Project", "solid Y₃Bi₅O₁₂ (structure by analogy)"]}, "unpaired_electrons": {"+2": 0, "+1": 1, "0": 0}, "capture_of_a_carrier": {"charge_before": 1, "captures": "hole", "zero_phonon_line_eV": 1.75, "relaxation_energy_eV": null, "mean_phonon_energy_meV": null, "huang_rhys_factor": null, "classical_barrier_to_nonradiative_capture_eV": null, "emission_peak_if_radiative_eV": null, "emission_width_at_300_K_eV": null}}, "ground_state": {"method": "r²SCAN", "program": "our DFT code", "energy_above_hull_meV_per_atom": 0, "magnetic_order": "none"}, "notes_on_the_results": {"notes": ["Charges from +2 to 0 were calculated, in a supercell of 66 atoms whose images lie 9.9 Å apart. There, at one mean-value k-point, away from Γ, VASP relaxed 13 defect structures with PBEsol, and then, with r²SCAN, the best at each charge that the defect held. A relaxation stops, often at its first step in the second functional, once it is predicted to gain under 4 meV more in the first or 8 meV in the second, and that gain is counted. One that runs out of steps may have up to 50 meV left. The size correction (after Kumagai and Oba) uses a static permittivity of 15 to 21 by axis. Of three sites it is on the one that is lowest at a charge of +2, by 0.10 and 0.73 eV in PBEsol. Its other charges were started only there, and on another site its levels may differ.", "Aligned by the mean electrostatic potential, HSE06's valence-band top lies 0.74 eV below r²SCAN's, and its conduction-band bottom 0.25 eV above r²SCAN's, whose gap is 2.05 eV with the supercell's settings. These values leave out spin–orbit coupling, which widens the ground state's gap by 0.04 eV. Unless it is said below, a deep level stays put while those edges move, so its depth changes by that edge's shift.", "The formation energies and levels are from single points in our DFT code with r²SCAN, at the same k-point, on the structures that VASP relaxed: the perfect cell's and the defect's at charges of +2, +1 and 0. The elements' energies are our DFT code's too, as the chemical potentials are. The structures, the spins, the orbitals that decide which states count and the relaxation that follows a capture are VASP's. So are r²SCAN's own gap and band edges above, and the energy by which the perfect crystal traps a carrier, which therefore compares only roughly with the energies here.", "At a charge of +2, it has 7 O at 2.05 to 2.33 Å, where Y had 7 O at 2.20 to 2.42 Å. At a charge of +1, with one unpaired electron and 61% of the atoms' spin on two O and one Bi, it has 7 O at 2.17 to 2.45 Å, where Y had 7 O at 2.20 to 2.42 Å. At a charge of 0, it has 7 O at 2.27 to 2.54 Å, where Y had 7 O at 2.20 to 2.42 Å.", "By these energies the crystal can't form from O₂ at 1000 K and 1 bar (−1.10 eV for O), so the growth that needs the least of that gas is taken, whether or not it is the best.", "At a charge of +1 the defect can capture a hole from the valence-band top, which frees 1.75 eV. The energy that the atoms then give to phonons is too sensitive to the small forces that were left on the initial structure, so it isn't given, and nor is what follows from it. Any error in HSE06's gap passes into these energies. The hole is taken from its band's edge, though by this method it first traps itself in this crystal, by 0.78 eV, which would lower the zero-phonon line by as much.", "No run was made at a negative charge, since the search stops where PBEsol shows no level of the defect's own for more electrons, so such a state isn't ruled out.", "With the Fermi level less than 1.40 eV above the valence-band top its energy is below zero, so it would form until it had pushed the Fermi level back.", "The charge +1 is stable by only 0.02 eV, which is within this method's error, so it may not be stable at all. Only the nearest neighbours are listed, so longer bonds may be left out. In such a compound of Bi, HSE06's gap may be too wide as well as too narrow, and the levels' depths err with it. The edges' error also passes into the formation energies of charged states, and of those with a shallow or localised carrier.", "The remaining notes are on the crystal's structure and ground state.", "Learned potentials relaxed some other structures of this formula and put them higher, and DFT didn't calculate them, so one may still be lower."]}, "run_times": {"this_property": ["Our DFT code, r²SCAN single point (22 atoms, 36 k-points): 11 s on 4 vCPUs (AMD EPYC).", "Our DFT code, HSE06 single point with band energies (22 atoms, 36 k-points, bands at 1 k-point): 3.3 min on 16 vCPUs (AMD EPYC).", "Our DFT code, r²SCAN single point with band energies (22 atoms, 75 k-points, bands at 4 k-points): 8 s on 16 vCPUs (AMD EPYC).", "Our DFT code, r²SCAN DFPT Γ-point phonons, permittivity and Born charges with their ground state (22 atoms, 60 k-points, further k-points of its own for the field's response): 93 s on 16 vCPUs (AMD EPYC).", "pydefect, finite-size charge corrections, 12 runs: 2 to 3 s each on 4 vCPUs, summing to 26 s.", "Our DFT code, r²SCAN single point, 4 runs (66 atoms, 1 k-point): from 38 s (charged cell) to 84 s (spin-polarised, charged cell) on 4 vCPUs (Intel Xeon), summing to 3.4 min.", "Its runs, timed or not, include those on the perfect crystal, and any on an element, but not those behind its hull of competing phases."]}}